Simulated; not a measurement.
{"material": "amorphous MgAl₂O₄", "defect": "interstitial C", "method": "These results are calculated by density functional theory, in the hybrid HSE06 unless a key names another functional. The film is modelled by 6 periodic cells, with no surface, which were chosen from 8 for a low energy and a wide gap. First the learned potential PET-MAD-S 1.6 quenched them from the melt at about 60 K/ps, with springs to keep hot anions from pairing. r²SCAN then aged each by keeping whichever of over 100 local disturbances lowered it, and r²SCAN+rVV10 relaxed it to zero stress. Plain r²SCAN then relaxed its atoms once more. Each site is a random hollow of a cell. The film only relaxes about the defect, and isn't melted or annealed with it, so an impurity that was there during growth may be bonded otherwise. The search can move the defect by a bond or more, and to another place at each charge. Our plane-wave PAW DFT code relaxed each charge at fixed volume and spin, first in r²SCAN (500 eV) from distorted starts and from the neighbouring charges' structures, and then in HSE06 (450 eV) from the best of those, at the k-point (¼, ¼, ¼), with Γ too for the band edges. Spin–orbit coupling and zero-point motion are left out. Charged cells have Kumagai and Oba's correction, and vertical levels that of Gake et al., both in our own code, with the film's dielectric constants from perturbation theory in r²SCAN, at Γ in one to three of its cells.", "known_error": "In our tests, mostly on vacancies, H and main-group guests in oxides and nitrides, a site's thermodynamic level in HSE06 moved by 0.05 eV in VASP at the same structures (root mean square), by 0.2 in a cell four times as large, and by 0.2 with 60% more starts, which moved a mean of six sites by 0.1. Most hardly moved, and a few by 1 eV or more. Those starts moved HSE06's vertical levels by 0.4 eV, and formation energies in both HSE06 and r²SCAN by 0.2, apart from two sites in Si₃N₄. Where we compared them, HSE06's gaps of such cells lay from about 1.5 eV under measured ones (SiO₂ and AlN) to about 1 over (Nb₂O₅), so whether a level near an edge is in a real film's gap isn't settled.", "check_against_measurements": "In HSE06, eleven vertical levels in amorphous oxides were 0.9 eV from measured absorption, photoemission and detrapping energies (root mean square), which misses our bar of 0.6, though an absorption also has the attraction that these leave out. The error in a change was 1.2 eV, against 2.1 for predicting none. HSE06's thermodynamic levels in two silicate glasses failed against redox potentials in melts: under 80% of pairs were in order, and changes were worse than predicting none. A melt compensates each charge and these cells don't, and the errors follow the defect's charge, by about 1 eV for each unit.", "definitions": "A level is the Fermi level at which two relaxed charges are equal in energy, whatever barrier lies between them. A vertical level keeps the atoms of its first charge, and has no attraction between electron and hole. Each method's edges are its own highest filled and lowest empty levels of the same cell with nothing added. They can be tail states, and they and the film's own traps can lie on the miscoordinated atoms that a fast quench leaves. U is the level at which a charge gains an electron less that at which it loses one. It is given only at sites where every carrier is on or beside the defect, and the spin on the C changes in both steps with no bond between anions made or broken, so its mean needn't be the difference of the mean levels. A carrier counts as spread if under about half of it lies in a sphere of 15 atoms' volume. So small a cell can't hold a shallow, hydrogen-like state. A state with no unpaired electron is spin-restricted. Each method has its own state of each charge, which is the lowest that it found, except that one with a spread carrier has to be 0.7 eV lower to count, and one with a carrier trapped elsewhere 0.5 eV. Charges that weren't tried can be lower, as the film itself can trap further carriers. A bond is any contact within 0.45 Å of the covalent radii's sum that no third atom bridges at over 80°. Formation energies have the Fermi level at the method's own valence edge, and exchange atoms with graphite. They leave out what the glass itself gained, where undoing the defect shows a gain. If the C held all the change, its formal valence would be the charge. An atom's spin or share is that in its Voronoi cell.", "charges_tried": ["+3", "+2", "+1", "0", "−1", "−2", "−3"], "charges_left_out_as_too_large_for_the_cell": ["+4", "−4"], "site": "1 of 6", "place_angstrom": [4.45, 6.52, 4.75], "the_host_cells_atoms_by_number_of_bonds_in_r2scan": {"Al": {"4": 15, "5": 14, "6": 1}, "Mg": {"4": 8, "5": 6, "6": 1}, "O": {"2": 1, "3": 34, "4": 25}}, "structure_before_relaxing_made_from_the_r2scan_host": {"lattice_angstrom": [[10.447, 0.019, -0.04], [0.021, 10.266, 0.181], [-0.04, 0.179, 10.483]], "positions_angstrom": {"Al1": [1.26, 9.81, 3.85], "Al2": [0.5, 5.47, 6.06], "Al3": [0.88, 9.59, 0.73], "Al4": [9.5, 1.02, 5.87], "Al5": [7.28, 7.59, 9.92], "Al6": [8.82, 6.41, 8.09], "Al7": [5.81, 3.59, 3.94], "Al8": [3.01, 1.25, 1.59], "Al9": [2.69, 9.31, 6.82], "Al10": [2.61, 4.46, 4.42], "Al11": [8.78, 2.96, 1.05], "Al12": [8.59, 1.31, 3.38], "Al13": [6.08, 1.05, 8.55], "Al14": [-0.02, 8.35, 6.32], "Al15": [10.11, 1.51, 8.99], "Al16": [6.67, 5.59, 6.21], "Al17": [2.53, 4.34, 1.5], "Al18": [4.44, 6.99, 9.82], "Al19": [10.18, 4.74, 2.85], "Al20": [4.85, 5.85, 2.76], "Al21": [2.59, 7.57, 1.63], "Al22": [6.97, 7.8, 2.28], "Al23": [10.04, 7.88, 3.13], "Al24": [8.16, 9.79, 7.99], "Al25": [4.93, 3.29, 6.98], "Al26": [8.31, 9.95, 0.69], "Al27": [6.52, 5.01, 0.51], "Al28": [3.02, 1.26, 8.93], "Al29": [1.56, 2.87, 6.96], "Al30": [5.95, 0.3, 2.87], "Mg31": [8.68, 3.75, 5.47], "Mg32": [3.55, 6.3, 6.71], "Mg33": [9.9, 6.55, 0.6], "Mg34": [7.75, 8.5, 5.01], "Mg35": [5.0, 9.57, 0.45], "Mg36": [0.29, 4.43, 9.39], "Mg37": [1.4, 7.34, 9.02], "Mg38": [5.56, 8.5, 7.25], "Mg39": [3.33, 4.59, 9.17], "Mg40": [4.09, 8.54, 4.29], "Mg41": [5.49, 2.54, 1.22], "Mg42": [0.75, 2.35, 4.04], "Mg43": [7.63, 3.83, 8.84], "Mg44": [6.4, 1.0, 5.35], "Mg45": [3.48, 1.31, 4.71], "O46": [8.1, 4.94, 7.19], "O47": [8.33, 7.61, 3.38], "O48": [6.29, 2.11, 3.04], "O49": [1.29, 7.9, 0.38], "O50": [3.16, 6.56, 8.63], "O51": [5.9, 4.55, 2.19], "O52": [6.51, 10.25, 7.29], "O53": [3.9, 7.97, 0.52], "O54": [0.26, 6.43, 2.46], "O55": [2.41, 2.96, 5.32], "O56": [3.41, 2.98, 7.92], "O57": [8.26, 8.09, 8.47], "O58": [1.31, 1.8, 8.44], "O59": [5.7, 8.05, 9.17], "O60": [10.15, 0.65, 4.17], "O61": [3.54, 2.92, 1.36], "O62": [8.13, 1.91, 5.16], "O63": [8.53, 8.11, 0.65], "O64": [0.98, 4.48, 7.48], "O65": [10.07, 4.85, 4.65], "O66": [2.24, 0.46, 0.18], "O67": [4.96, 10.26, 4.51], "O68": [8.47, 1.17, 1.51], "O69": [6.98, 4.56, 4.82], "O70": [6.47, 6.74, 0.97], "O71": [3.47, 0.06, 7.75], "O72": [7.61, 5.84, 9.54], "O73": [6.65, 9.45, 1.67], "O74": [9.95, 10.44, 10.28], "O75": [6.72, 7.32, 6.18], "O76": [9.02, 9.45, 6.33], "O77": [9.4, 4.67, 1.2], "O78": [1.54, 4.07, 2.99], "O79": [4.29, 4.69, 4.03], "O80": [7.11, 3.31, 0.3], "O81": [9.12, 1.01, 7.67], "O82": [9.45, 2.94, 2.91], "O83": [1.84, 4.65, 10.42], "O84": [4.72, 1.17, 9.65], "O85": [0.08, 2.43, 6.05], "O86": [3.9, 8.13, 6.25], "O87": [7.34, 0.18, 9.45], "O88": [1.24, 8.59, 7.5], "O89": [9.44, 2.98, 9.72], "O90": [2.2, 10.16, 5.4], "O91": [4.61, 0.6, 1.73], "O92": [6.28, 2.67, 7.94], "O93": [7.46, 10.18, 4.02], "O94": [10.21, 6.29, 9.2], "O95": [5.47, 7.4, 3.31], "O96": [2.14, 5.79, 5.45], "O97": [2.59, 8.63, 3.02], "O98": [5.09, 2.52, 5.4], "O99": [3.23, 5.92, 1.98], "O100": [0.41, 8.31, 4.65], "O101": [2.06, 1.15, 3.04], "O102": [4.9, 5.28, 10.12], "O103": [0.18, 9.35, 2.34], "O104": [5.09, 5.05, 6.88], "O105": [9.89, 6.76, 6.63], "C106": [4.45, 6.52, 4.75]}}, "gap_in_hse06_ev": 5.34, "gap_in_r2scan_ev": 4.27, "levels": [{"charges": "+3/+2", "above_valence_edge_in_hse06_ev": 0.75, "below_conduction_edge_in_hse06_ev": 4.59, "above_valence_edge_in_r2scan_ev": 0.04}, {"charges": "+2/+1", "above_valence_edge_in_hse06_ev": 3.58, "below_conduction_edge_in_hse06_ev": 1.76, "above_valence_edge_in_r2scan_ev": 2.54}, {"charges": "+1/0", "above_valence_edge_in_hse06_ev": 3.13, "below_conduction_edge_in_hse06_ev": 2.21, "above_valence_edge_in_r2scan_ev": 2.33}, {"charges": "0/−1", "above_valence_edge_in_hse06_ev": 3.77, "below_conduction_edge_in_hse06_ev": 1.57, "above_valence_edge_in_r2scan_ev": 2.77}, {"charges": "−1/−2", "above_valence_edge_in_hse06_ev": 4.42, "below_conduction_edge_in_hse06_ev": 0.92, "above_valence_edge_in_r2scan_ev": 3.6}, {"charges": "−2/−3", "above_valence_edge_in_hse06_ev": 4.85, "below_conduction_edge_in_hse06_ev": 0.49, "above_valence_edge_in_r2scan_ev": 3.81}, {"charges": "+2/0", "above_valence_edge_in_hse06_ev": 3.35, "below_conduction_edge_in_hse06_ev": 1.99, "above_valence_edge_in_r2scan_ev": 2.44}], "vertical_levels": [{"from_charge": "+3", "to_charge": "+2", "above_valence_edge_in_hse06_ev": 3.07, "below_conduction_edge_in_hse06_ev": 2.27}, {"from_charge": "+1", "to_charge": "+2", "above_valence_edge_in_hse06_ev": 0.15, "below_conduction_edge_in_hse06_ev": 5.19}, {"from_charge": "+1", "to_charge": "0", "above_valence_edge_in_hse06_ev": 5.06, "below_conduction_edge_in_hse06_ev": 0.28}, {"from_charge": "0", "to_charge": "+1", "above_valence_edge_in_hse06_ev": 1.37, "below_conduction_edge_in_hse06_ev": 3.97}, {"from_charge": "0", "to_charge": "−1", "above_valence_edge_in_hse06_ev": 5.74, "below_conduction_edge_in_hse06_ev": -0.4, "notes_on_hse06": ["Here it lies within the conduction band."]}, {"from_charge": "−1", "to_charge": "0", "above_valence_edge_in_hse06_ev": 1.55, "below_conduction_edge_in_hse06_ev": 3.79}, {"from_charge": "−1", "to_charge": "−2", "above_valence_edge_in_hse06_ev": 5.99, "below_conduction_edge_in_hse06_ev": -0.65, "notes_on_hse06": ["Here it lies within the conduction band."]}, {"from_charge": "−2", "to_charge": "−1", "above_valence_edge_in_hse06_ev": 2.72, "below_conduction_edge_in_hse06_ev": 2.62}, {"from_charge": "−3", "to_charge": "−2", "above_valence_edge_in_hse06_ev": 2.14, "below_conduction_edge_in_hse06_ev": 3.2}], "u_by_charge_in_hse06_ev": {"+2": 2.83, "+1": -0.45, "0": 0.64, "−1": 0.65, "−2": 0.43}, "states_in_hse06": [{"charge": "+3", "unpaired_electrons": 1, "carriers": "on or beside the defect", "lowest_of_the_charges_tried_at_fermi_levels": "below 0.75 eV", "formation_energy_in_r2scan_ev": 0.05, "correction_included_in_hse06_ev": 1.78, "bonds_of_the_added_C": "O at 1.22, O at 1.26, Mg at 2.60 Å", "atoms_with_most_spin": [{"atom": "C106", "spin": 0.58}, {"atom": "O79", "spin": 0.16, "from_the_added_atom_angstrom": 1.3, "bonds": "C at 1.26, Al at 1.87, Al at 2.20 Å"}, {"atom": "O95", "spin": 0.12, "from_the_added_atom_angstrom": 1.2, "bonds": "C at 1.22, Al at 2.13, Mg at 2.43 Å"}], "other_minima": [{"uncorrected_energy_over_this_in_hse06_ev": 0.06, "unpaired_electrons": 1}], "unpaired_electrons_tried_in_either_method": [1], "starts": {"HSE06": 2, "r²SCAN": 23}, "largest_force_ev_per_angstrom": 0.042, "relaxed_positions_of_atoms_that_moved_over_0.15_angstrom": {"Al1": [1.16, 9.83, 3.71], "Al7": [6.02, 3.58, 3.94], "Al10": [2.45, 4.5, 4.39], "Al11": [8.76, 2.8, 1.06], "Al17": [2.33, 4.25, 1.51], "Al18": [4.33, 6.99, 9.71], "Al19": [10.04, 4.71, 2.9], "Al20": [4.84, 5.93, 1.61], "Al21": [2.42, 7.35, 1.68], "Al22": [7.35, 7.92, 2.09], "Al26": [8.54, 10.0, 0.54], "Al27": [7.17, 4.98, 0.9], "Al28": [3.05, 1.36, 8.8], "Mg35": [4.78, 9.53, 0.6], "Mg36": [0.29, 4.36, 9.23], "Mg39": [3.25, 4.57, 9.36], "Mg40": [3.74, 8.82, 4.38], "Mg41": [5.45, 2.67, 1.32], "Mg43": [7.5, 3.9, 8.92], "Mg45": [3.57, 1.33, 5.15], "O48": [6.47, 2.1, 3.05], "O53": [4.01, 7.62, 0.78], "O56": [3.46, 3.11, 8.01], "O58": [1.32, 2.0, 8.53], "O61": [3.43, 2.95, 1.15], "O66": [2.37, 0.33, 0.09], "O70": [6.51, 6.65, 1.21], "O71": [3.23, 0.64, 7.19], "O73": [6.32, 9.27, 1.85], "O74": [10.09, 10.41, 10.23], "O77": [8.91, 4.87, 1.43], "O79": [4.28, 4.89, 4.25], "O83": [1.63, 4.76, 10.47], "O84": [4.64, 0.82, 9.44], "O86": [3.88, 8.23, 6.36], "O90": [2.26, 10.04, 5.16], "O91": [4.63, 0.79, 1.71], "O95": [4.97, 6.91, 3.51], "O97": [2.5, 8.61, 2.88], "O98": [5.19, 2.64, 5.41], "O99": [3.1, 5.73, 2.12], "O101": [1.83, 1.1, 2.77], "O102": [4.72, 5.42, 10.41], "O103": [0.09, 9.23, 2.24], "C106": [4.6, 6.11, 4.34]}}, {"charge": "+2", "unpaired_electrons": 0, "carriers": "on or beside the defect", "lowest_of_the_charges_tried_at_fermi_levels": "above 0.75 eV and below 3.35 eV", "formation_energy_in_r2scan_ev": 0.1, "correction_included_in_hse06_ev": 0.77, "bonds_of_the_added_C": "O at 1.23, O at 1.40, Al at 2.05 Å", "other_minima": [{"uncorrected_energy_over_this_in_hse06_ev": 0.18, "unpaired_electrons": 0}], "unpaired_electrons_tried_in_either_method": [0, 2], "starts": {"HSE06": 2, "r²SCAN": 33}, "largest_force_ev_per_angstrom": 0.014, "relaxed_positions_of_atoms_that_moved_over_0.15_angstrom": {"Al1": [1.16, 9.81, 3.69], "Al3": [1.01, 9.49, 0.73], "Al9": [2.52, 9.55, 6.8], "Al11": [8.75, 2.8, 1.05], "Al17": [2.29, 4.25, 1.56], "Al18": [4.36, 6.98, 9.67], "Al19": [10.03, 4.63, 2.96], "Al20": [4.88, 5.9, 1.66], "Al21": [2.54, 7.42, 1.63], "Al22": [7.26, 7.94, 2.12], "Al25": [4.94, 3.42, 7.09], "Al26": [8.56, 10.05, 0.52], "Al27": [7.2, 4.95, 0.89], "Al29": [1.73, 2.75, 6.98], "Mg31": [8.52, 3.81, 5.6], "Mg32": [3.56, 6.45, 6.62], "Mg33": [10.37, 6.07, 0.54], "Mg35": [4.76, 9.54, 0.63], "Mg36": [0.32, 4.22, 9.15], "Mg37": [1.31, 7.33, 8.88], "Mg39": [3.2, 4.59, 9.45], "Mg40": [3.74, 8.83, 4.44], "Mg41": [5.47, 2.69, 1.31], "Mg45": [3.58, 1.35, 5.16], "O53": [4.04, 7.67, 0.7], "O54": [0.22, 6.26, 2.48], "O55": [2.57, 3.04, 5.34], "O56": [3.47, 3.15, 8.11], "O58": [1.31, 2.13, 8.74], "O61": [3.36, 2.96, 1.03], "O63": [8.26, 8.31, 0.69], "O64": [0.9, 4.32, 7.33], "O65": [9.98, 4.7, 4.73], "O66": [2.4, 0.28, 0.11], "O67": [4.91, 10.37, 4.61], "O70": [6.55, 6.63, 1.2], "O71": [2.94, 0.86, 7.21], "O73": [6.03, 9.12, 2.12], "O74": [10.12, 10.42, 10.23], "O77": [8.94, 4.74, 1.4], "O78": [1.46, 3.98, 3.09], "O79": [4.31, 4.82, 4.1], "O82": [9.49, 2.85, 2.78], "O83": [1.44, 4.8, 10.59], "O84": [4.63, 0.75, 9.37], "O85": [0.45, 2.01, 6.04], "O86": [3.83, 8.41, 6.62], "O88": [1.15, 8.73, 7.5], "O90": [2.25, 10.03, 5.15], "O91": [4.65, 0.87, 1.68], "O94": [10.21, 6.16, 9.12], "O95": [4.45, 6.95, 4.56], "O97": [2.54, 8.67, 2.83], "O98": [5.19, 2.66, 5.49], "O99": [3.04, 5.77, 1.99], "O101": [1.85, 1.11, 2.78], "O102": [4.71, 5.42, 10.41], "O103": [0.09, 9.21, 2.22], "C106": [4.64, 6.12, 3.68]}}, {"charge": "+1", "unpaired_electrons": 1, "carriers": "on or beside the defect", "formation_energy_in_r2scan_ev": 2.64, "correction_included_in_hse06_ev": 0.25, "bonds_of_the_added_C": "O at 1.20, Al at 2.08, Mg at 2.40 Å", "atoms_with_most_spin": [{"atom": "C106", "spin": 0.59}, {"atom": "O95", "spin": 0.19, "from_the_added_atom_angstrom": 1.2, "bonds": "C at 1.20, Al at 2.01, Mg at 2.51 Å"}], "unpaired_electrons_tried_in_either_method": [1], "starts": {"HSE06": 2, "r²SCAN": 44}, "largest_force_ev_per_angstrom": 0.01, "relaxed_positions_of_atoms_that_moved_over_0.15_angstrom": {"Al17": [2.27, 4.24, 1.55], "Al19": [10.03, 4.74, 2.9], "Al20": [4.69, 5.42, 2.12], "Al22": [7.36, 7.94, 2.09], "Al27": [7.13, 5.01, 0.84], "Al28": [3.01, 1.4, 8.84], "Mg36": [0.29, 4.37, 9.2], "Mg39": [3.32, 4.54, 9.52], "Mg40": [3.71, 8.76, 4.47], "Mg41": [5.52, 2.65, 1.33], "Mg45": [3.55, 1.3, 5.15], "O50": [3.17, 6.46, 8.76], "O51": [6.15, 4.47, 2.28], "O53": [3.95, 7.93, 0.66], "O56": [3.49, 3.12, 8.14], "O58": [1.26, 1.99, 8.47], "O61": [3.47, 2.97, 1.21], "O70": [6.61, 6.73, 1.09], "O71": [3.22, 0.62, 7.27], "O77": [8.93, 4.81, 1.35], "O78": [1.4, 4.0, 3.06], "O79": [4.2, 4.36, 3.65], "O83": [1.61, 4.58, 10.47], "O84": [4.65, 0.87, 9.43], "O86": [3.87, 8.19, 6.46], "O90": [2.25, 10.02, 5.24], "O95": [5.9, 7.81, 3.47], "O99": [2.95, 5.83, 1.95], "O101": [1.92, 1.14, 2.87], "O102": [4.75, 5.38, 10.68], "C106": [4.98, 7.04, 3.39]}}, {"charge": "0", "unpaired_electrons": 0, "carriers": "on or beside the defect", "lowest_of_the_charges_tried_at_fermi_levels": "above 3.35 eV and below 3.77 eV", "formation_energy_in_r2scan_ev": 4.97, "bonds_of_the_added_C": "O at 1.28, Al at 1.95, Mg at 2.12 Å", "other_minima": [{"uncorrected_energy_over_this_in_hse06_ev": 0.27, "unpaired_electrons": 0}], "unpaired_electrons_tried_in_either_method": [0, 2], "starts": {"HSE06": 2, "r²SCAN": 39}, "largest_force_ev_per_angstrom": 0.021, "relaxed_positions_of_atoms_that_moved_over_0.15_angstrom": {"Al1": [1.16, 9.85, 3.75], "Al7": [5.8, 3.48, 4.08], "Al9": [2.58, 9.42, 6.85], "Al20": [4.75, 5.62, 2.75], "Al22": [7.31, 7.93, 2.05], "Al25": [4.97, 3.35, 7.13], "Al30": [5.89, 0.15, 2.93], "Mg40": [3.66, 8.77, 4.48], "Mg41": [5.53, 2.57, 1.38], "Mg45": [3.56, 1.28, 5.28], "O56": [3.49, 3.08, 8.11], "O58": [1.27, 1.96, 8.48], "O71": [3.23, 0.59, 7.31], "O73": [6.78, 9.58, 1.53], "O79": [4.24, 4.43, 3.98], "O84": [4.67, 0.9, 9.47], "O86": [3.82, 8.24, 6.51], "O88": [1.15, 8.72, 7.55], "O90": [2.21, 10.04, 5.25], "O95": [5.92, 8.16, 3.28], "O97": [2.45, 8.69, 2.88], "O98": [5.15, 2.52, 5.58], "O101": [1.84, 1.12, 2.84], "C106": [4.98, 7.36, 3.62]}}, {"charge": "−1", "unpaired_electrons": 1, "carriers": "on or beside the defect", "lowest_of_the_charges_tried_at_fermi_levels": "above 3.77 eV and below 4.42 eV", "formation_energy_in_r2scan_ev": 7.74, "correction_included_in_hse06_ev": 0.1, "bonds_of_the_added_C": "O at 1.39, Al at 1.90, Al at 2.00, Mg at 2.32 Å", "atoms_with_most_spin": [{"atom": "C106", "spin": 0.63}, {"atom": "O95", "spin": 0.16, "from_the_added_atom_angstrom": 1.4, "bonds": "C at 1.39, Al at 1.88, Mg at 2.18, Mg at 2.34 Å"}], "unpaired_electrons_tried_in_either_method": [1, 3], "starts": {"HSE06": 1, "r²SCAN": 31}, "largest_force_ev_per_angstrom": 0.019, "relaxed_positions_of_atoms_that_moved_over_0.15_angstrom": {"Al16": [5.99, 5.94, 5.52], "Al17": [2.37, 4.22, 1.44], "Al20": [4.68, 5.6, 2.59], "Al22": [7.23, 7.88, 2.14], "Mg31": [8.51, 3.84, 5.63], "Mg32": [3.29, 6.33, 6.74], "Mg36": [0.18, 4.43, 9.16], "Mg40": [3.93, 8.65, 4.43], "O46": [8.72, 4.65, 7.43], "O47": [8.49, 7.61, 3.34], "O51": [5.87, 4.42, 2.09], "O61": [3.47, 2.87, 1.24], "O64": [1.17, 4.53, 7.43], "O75": [6.83, 7.28, 6.27], "O77": [9.19, 4.73, 1.28], "O79": [4.16, 4.35, 3.79], "O83": [1.67, 4.54, 10.36], "O95": [6.01, 8.0, 3.56], "O96": [2.03, 5.78, 5.33], "O99": [3.1, 5.8, 1.83], "O104": [4.84, 5.12, 6.67], "C106": [5.29, 6.85, 3.88]}}, {"charge": "−2", "unpaired_electrons": 0, "carriers": "on or beside the defect", "lowest_of_the_charges_tried_at_fermi_levels": "above 4.42 eV and below 4.85 eV", "formation_energy_in_r2scan_ev": 11.34, "correction_included_in_hse06_ev": 0.59, "bonds_of_the_added_C": "O at 1.53, Al at 1.86, Al at 1.98, Mg at 2.13 Å", "unpaired_electrons_tried_in_either_method": [0, 2], "starts": {"HSE06": 1, "r²SCAN": 28}, "largest_force_ev_per_angstrom": 0.01, "relaxed_positions_of_atoms_that_moved_over_0.15_angstrom": {"Al12": [8.42, 1.41, 3.35], "Al16": [5.95, 6.03, 5.4], "Al17": [2.45, 4.18, 1.47], "Al20": [4.72, 5.67, 2.67], "Al22": [7.26, 7.85, 2.11], "Al30": [5.9, -0.16, 2.95], "Mg31": [8.49, 3.87, 5.62], "Mg32": [3.3, 6.35, 6.73], "Mg34": [7.66, 8.45, 4.88], "Mg36": [0.22, 4.42, 9.22], "Mg40": [3.79, 8.57, 4.47], "Mg41": [5.58, 2.43, 1.31], "O46": [8.76, 4.65, 7.42], "O47": [8.49, 7.55, 3.34], "O48": [6.45, 2.09, 3.1], "O51": [5.85, 4.44, 2.09], "O64": [1.18, 4.52, 7.46], "O71": [3.36, 0.22, 7.75], "O73": [6.79, 9.5, 1.52], "O79": [4.17, 4.39, 3.83], "O83": [1.73, 4.45, 10.39], "O85": [0.2, 2.34, 6.11], "O86": [3.8, 8.18, 6.49], "O95": [6.01, 8.18, 3.41], "O96": [2.01, 5.78, 5.36], "O99": [3.14, 5.8, 1.8], "O104": [4.84, 5.16, 6.63], "C106": [5.14, 7.02, 3.89]}}, {"charge": "−3", "unpaired_electrons": 1, "carriers": "on or beside the defect", "lowest_of_the_charges_tried_at_fermi_levels": "above 4.85 eV", "formation_energy_in_r2scan_ev": 15.15, "correction_included_in_hse06_ev": 1.51, "bonds_of_the_added_C": "Al at 1.91, Al at 1.94, Al at 1.95, Mg at 2.29 Å", "atoms_with_most_spin": [{"atom": "C106", "spin": 0.69}], "unpaired_electrons_tried_in_either_method": [1], "starts": {"HSE06": 1, "r²SCAN": 27}, "largest_force_ev_per_angstrom": 0.018, "relaxed_positions_of_atoms_that_moved_over_0.15_angstrom": {"Al2": [0.41, 5.31, 6.09], "Al7": [5.68, 3.54, 4.03], "Al10": [2.84, 4.42, 4.4], "Al16": [5.98, 5.75, 5.76], "Al20": [4.89, 6.05, 2.85], "Al22": [7.05, 7.92, 2.16], "Al25": [5.01, 3.31, 7.16], "Mg31": [8.52, 3.78, 5.67], "Mg32": [3.43, 6.2, 6.6], "Mg35": [4.9, 9.6, 0.58], "Mg39": [3.26, 4.54, 9.33], "Mg41": [5.32, 2.8, 1.53], "Mg45": [3.55, 1.51, 4.56], "O46": [8.61, 4.63, 7.44], "O48": [6.51, 2.15, 3.12], "O51": [5.86, 4.69, 2.26], "O58": [1.32, 1.88, 8.58], "O61": [3.37, 2.93, 0.82], "O65": [9.95, 4.7, 4.68], "O71": [3.28, 0.13, 7.68], "O79": [4.01, 3.2, 3.36], "O83": [1.69, 4.9, 10.51], "O84": [4.72, 0.94, 9.58], "O85": [0.21, 2.31, 6.14], "O90": [2.3, 10.17, 5.26], "O91": [4.63, 0.8, 1.75], "O92": [6.34, 2.61, 8.08], "O95": [5.52, 7.7, 3.13], "O96": [1.94, 5.71, 5.41], "O98": [5.18, 2.52, 5.6], "O101": [1.96, 1.19, 2.91], "O104": [5.17, 5.05, 7.21], "C106": [4.42, 5.55, 4.63]}}]}